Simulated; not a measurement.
{"formula": "BiMgO2F", "space_group": "P4mm", "property": "dielectric response", "method": {"name": "r²SCAN perturbation theory, at 0 K", "program": "dft", "known_error": "In our tests of r²SCAN on salts of Pb or Bi, without spin–orbit coupling, the static permittivity was typically 17% from the measured one and up to 68% (12 crystals), and no electronic permittivity under 10 was compared with a measurement."}, "notes": ["r²SCAN can greatly overstate the polar distortion of a salt of Pb or Bi, and the frequencies and the static permittivity may then be well off.", "The indices and the reflectance, at normal incidence, hold well below the gap and above the vibrations, and the polarisability is by Clausius and Mossotti's relation. A single permittivity is a mean over directions, and the single index and the reflectance follow from the mean electronic permittivity. The principal indices are listed lowest first, and the birefringence is their spread.", "Tensors have x along a and y in the plane of a and b, and a Born tensor is that of the atom at its site's listed position, with a row for each direction of the field.", "The listed frequencies are harmonic, at Γ and transverse, with each degenerate set given once. Stability away from Γ wasn't calculated.", "The static permittivity is for a cell that keeps its shape, so it leaves out any part from a piezoelectric strain.", "The remaining notes are on the crystal's structure and ground state.", "With spin–orbit coupling a gap in r²SCAN is usually too narrow, so it needn't be nearer the real one than the gap without."], "values": {"static_permittivity": 20.4, "electronic_permittivity": 3.8, "ionic_permittivity": 16.6, "refractive_index": 1.95, "principal_refractive_indices": [1.76, 2.038, 2.038], "birefringence": 0.278, "reflectance_below_the_gap": 0.104, "electronic_polarisability_Å3_per_formula_unit": 8.2, "static_permittivity_tensor": [[28.1, 0, 0], [0, 28.1, 0], [0, 0, 4.93]], "electronic_permittivity_tensor": [[4.15, 0, 0], [0, 4.15, 0], [0, 0, 3.1]], "born_charges_e": [{"site": "Bi", "mean": 3.88, "tensor": [[4.87, 0, 0], [0, 4.87, 0], [0, 0, 1.89]]}, {"site": "Mg", "mean": 1.96, "tensor": [[1.87, 0, 0], [0, 1.87, 0], [0, 0, 2.14]]}, {"site": "O", "mean": -2.19, "tensor": [[-3.57, 0, 0], [0, -1.7, 0], [0, 0, -1.31]]}, {"site": "F", "mean": -1.45, "tensor": [[-1.47, 0, 0], [0, -1.47, 0], [0, 0, -1.41]]}], "infrared_active_frequencies_cm-1": [104, 228, 247, 403, 457, 477, 576], "permittivity_that_each_adds": [12.8, 0.33, 0.05, 2.79, 0.51, 0.05, 0.04], "other_optical_frequencies_cm-1": [351], "highest_polar_longitudinal_frequency_cm-1": 617}, "structure": {"cell": {"a": 3.836, "c": 4.833}, "sites": [["Bi", "1a", 0, 0, 0], ["Mg", "1b", 0.5, 0.5, 0.3704], ["O", "2c", 0.5, 0, 0.236], ["F", "1b", 0.5, 0.5, 0.7643]], "relaxed_in": "r²SCAN", "starting_structure": "a calculated one from the Open Quantum Materials Database"}, "ground_state": {"method": "r²SCAN", "program": "dft", "energy_above_hull_meV_per_atom": 2, "magnetic_order": "none"}, "notes_on_the_results": {"notes": ["Of the 16.6 that the ions add to the mean permittivity, 12.8 comes from the vibration at 104 cm⁻¹ (kinetic energy 73% F and 18% Bi) and 2.79 from that at 403 cm⁻¹ (69% O and 31% Mg). The polar vibrations' mean frequency, weighted by what each adds and taken over inverse squares, is 117 cm⁻¹.", "The lowest optical vibration's kinetic energy is 73% F and 18% Bi, and the highest one's 84% O and 16% Mg.", "The remaining notes are on the crystal's structure and ground state.", "Without spin–orbit coupling, a wide gap in r²SCAN of an oxide of Bi is typically within about 10% of the measured edge of absorption."]}, "run_times": {"this_property": ["r²SCAN DFPT Γ-point phonons, permittivity and Born charges with their ground state (5 atoms, 150 k-points, further k-points of its own for the field's response): 21 s on 4 vCPUs (Intel Xeon)."]}}